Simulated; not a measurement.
{"formula": "MgCu2Ge", "space_group": "Cmcm", "property": "band gap", "method": {"name": "HSE06, without phonons or spin–orbit coupling", "program": "dft", "known_error": "In our tests HSE06 closed several narrow gaps, of up to 0.3 eV, and an optical one of 0.75 eV. A zero can also be false where the real crystal has a lower symmetry."}, "structure": {"cell": {"a": 3.909, "b": 9.165, "c": 6.707}, "sites": [["Mg", "4c", 0, 0.0608, 0.25], ["Cu", "8f", 0, 0.3648, 0.0621], ["Ge", "4c", 0, 0.7688, 0.25]], "relaxed_in": "r²SCAN", "starting_structure": "a calculated one from the Alexandria database"}, "values": {"band_gap_eV": 0.0}, "ground_state": {"method": "r²SCAN", "program": "dft", "energy_above_hull_meV_per_atom": 109, "band_gap_eV": 0.0, "magnetic_order": "none"}, "run_times": {"this_property": ["HSE06 single point with band energies (8 atoms, 108 k-points, bands at 6 k-points): 29 s on 16 vCPUs (Intel Xeon)."]}}